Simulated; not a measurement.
{"formula": "CoGeTe3", "space_group": "R-3", "property": "effective masses", "method": {"name": "r²SCAN+rVV10 without spin–orbit coupling or phonons, as the bare bands' conductivity masses, averaged over each edge's carriers at 300 K", "program": "The DFT code and BoltzTraP2 26.3.1", "known_error": "We have no test on the edges of a gap that may lie between d levels, whose masses depend strongly on the functional."}, "notes": ["A carrier's mass is the harmonic mean over directions.", "The distance to the next band is the least at one k-point, among the states within 0.1 eV of the edge.", "Spin–orbit coupling on its heavy atoms can change the masses markedly.", "Coordinates of k are in the reciprocal axes of the conventional cell.", "The remaining notes are on the crystal's structure and ground state.", "With spin–orbit coupling a gap in r²SCAN+rVV10 is usually too narrow, so it needn't be nearer the real one than the gap without."], "caution": "The crystal's structure or ground state is in some doubt; see the notes after the results.", "structure": {"cell": {"a": 6.674, "c": 19.97}, "sites": [["Co", "6c", 0, 0, 0.1656], ["Ge", "6c", 0, 0, 0.44], ["Te", "18f", 0.0031, 0.3887, 0.4221]], "relaxed_in": "r²SCAN+rVV10", "starting_structure": "a calculated one from the Alexandria database"}, "values": {"electron_mass_mₑ": 0.43, "electron_masses_by_direction_mₑ": {"in the ab plane": 0.34, "along c": 0.95}, "electron_density_of_states_mass_mₑ": 1.5, "effective_density_of_conduction_states_at_300_K_per_cm3": 4.8e+19, "conduction_bottom_at": "near k = (0.18, 0.23, 1.23)", "distance_to_the_next_conduction_band_eV": 0.66, "hole_mass_mₑ": 0.68, "hole_masses_by_direction_mₑ": {"in the ab plane": 1.6, "along c": 0.32}, "hole_density_of_states_mass_mₑ": 2.1, "effective_density_of_valence_states_at_300_K_per_cm3": 7.6e+19, "valence_top_at": "near k = (0.12, 0.02, 0.01)", "distance_to_the_next_valence_band_eV": 0.05}, "ground_state": {"method": "r²SCAN+rVV10", "program": "dft", "energy_above_hull_meV_per_atom": 39, "magnetic_order": "none"}, "notes_on_the_results": {"notes": ["The remaining notes are on the crystal's structure and ground state.", "In r²SCAN+rVV10, a gap as narrow as this crystal's is often half the real one, or less."]}, "run_times": {"this_property": ["r²SCAN+rVV10 single point with band energies, 6 runs (10 atoms, 98 k-points): from 7 s (bands at 40 k-points) to 31 s (bands at 320 k-points) on 16 vCPUs (AMD EPYC), summing to 1.8 min.", "r²SCAN+rVV10 single point with band energies (10 atoms, 98 k-points, bands at 2 k-points): 15 s on 4 vCPUs (AMD EPYC).", "BoltzTraP2, band interpolation and Boltzmann transport (10 atoms, 4 bands, 677 irreducible k-points): 24 s on 4 vCPUs (AMD EPYC).", "Together these used 31 vCPU-minutes."]}}